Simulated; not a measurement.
{"property": "migration barrier of a dopant or an impurity", "host": "Si3N4", "host_structure": "β-phase", "guest": "S", "defect": "interstitial S", "charge": 0, "unpaired_electrons": 0, "choice_of_charge": "A rough first look in r²SCAN tried the charges +2, 0 and −2. This one was taken as the lowest of those over part of the gap. It needn't be the stable one at a given Fermi level.", "definition": "The highest point of the lowest path that was found on which the guest can travel without end in at least one direction, counted from the defect's lowest form (a form is a relaxed local minimum), at a fixed charge and spin. As for diffusion in equilibrium, the path needn't pass through that form, though a guest that starts there has to get out of it first. The guest may take a host atom's site while that atom stays beside it (within 3.3 Å for the lowest form, unless the path has a lower one, and about 4.3 Å on the way, or 0.3 Å more in the larger cell). It leaves out the energy to form the defect, and any trapping at others.", "method": "Plane-wave PAW DFT in our DFT code, on the host's r²SCAN lattice, with the supercell fixed and all atoms free. Forms were relaxed from many starts and joined by climbing-image elastic bands, in r²SCAN at 420 eV, in 126 sites with one mean-value k-point. The search then went on from its low forms and hops in 280 sites with the Γ point. In all it took 75 relaxations and 49 bands in r²SCAN. r²SCAN's barrier is from single points on the deciding structures, at 520 eV with one mean-value k-point. HSE06's adds to each of those the change from r²SCAN to HSE06 in the 126-site cell, where both relaxed the forms and the bands. HSE06 had no search of its own. The barrier has no spin polarisation. Single points at 420 eV, with the searches' k-points, then tested the lowest form and the highest saddle against r²SCAN's triplet and, if that lay under 2.5 eV above, against a start with opposite spins. Warnings about magnetism can come from those. There is no zero-point, thermal, spin–orbit or added dispersion term.", "known_errors": "Against measured barriers of interstitials, r²SCAN missed 13 in covalent semiconductors, mostly silicon, by 0.11 eV on average (at worst 0.75 too low); 5 of H, Li and He in TiO₂, SnO₂ and In₂O₃ by 0.42 eV on average (at worst 1.15 too low); and 10 loosely measured ones, most in nitrides, by 0.43 eV on average (at worst 1.15 too low). HSE06 did about as well. None was of a halogen or in HfO₂, ZrO₂ or Al₂O₃, and a measured barrier can include trapping or be along a harder direction. The search can miss a lower form or path. A second one, with other random starts and twice the effort, moved 3 of 97 barriers by over 0.1 eV. VASP, on the same structures, came within 0.02 eV of 18 r²SCAN barriers of closed-shell defects in hosts with a gap, on average, and 0.11 at worst.", "migration_barrier_eV": {"r2SCAN": 0.77, "HSE06": 0.83}, "r2SCAN_barrier_is_for_travel": "along [0 0 1]", "directions": {"about": "These are r²SCAN's as relaxed, and those by extent count from form A. Directions and planes are in the conventional cell, and stand for their equivalents, which together may span more dimensions than one path does. All but the lowest had a lighter search, and so are upper bounds.", "r2SCAN_barriers_by_extent_of_travel_eV": {"along [0 0 1]": 0.77}}, "path": {"about": "Structures and energies here are r²SCAN's as relaxed, before the final single points, and energies count from form A. A letter stands for all of a form's copies by symmetry, and a hop may be taken either way. Up to five of the lowest forms are listed, with those on the path. Other atoms than those named may lie well off their sites.", "forms": {"A": {"r2SCAN_energy_eV": 0.0, "is": "S between the sites. Nearest to the guest are 1 N at 1.85 Å."}, "B": {"r2SCAN_energy_eV": 3.07, "is": "S 0.9 Å from a site of N. Nearest to the guest are 1 N at 1.67 Å and 1 Si at 2.03 Å."}, "C": {"r2SCAN_energy_eV": 3.31, "is": "S between the sites. Nearest to the guest are 1 N at 1.67 Å and 1 Si at 2.01 Å."}, "D": {"r2SCAN_energy_eV": 4.0, "is": "S between the sites, with a displaced N atom 1.6 Å from it. Nearest to the guest are 1 N at 1.59 Å."}, "E": {"r2SCAN_energy_eV": 4.22, "is": "S between the sites. Nearest to the guest are 2 N at 1.89 Å and 6 Si at 2.34 Å."}}, "hops": [{"hop": 1, "between": ["A", "A"], "largest_moves": "S by 1.7 Å", "r2SCAN_energies_along_it_eV": [0.0, 0.21, 0.77, 0.2, 0.0], "is_the_highest": true}], "a_sequence_of_hops_that_repeats": [1], "at_the_highest_saddle": "Nearest to the guest are 2 N at 2.30 Å, 4 N at 2.75 to 2.76 Å and at least 6 Si at 2.77 to 2.82 Å."}, "r2SCAN_as_relaxed_by_sites_in_the_supercell_eV": {"126": 0.79, "280": 0.77, "126, for the larger cell's form and saddle": 0.79}, "structures": {"about": "The cells are the host's r²SCAN ones. The atoms are those within 4.5 Å of the guest, in Å from it, as r²SCAN relaxed them. The saddle needn't lie beside the lowest form.", "space_group": "P6_3/m (176)", "conventional_cell_ang": [[7.605, 0.0, 0.0], [-3.803, 6.587, 0.0], [0.0, 0.0, 2.906]], "supercell_ang": [[0.0, 0.0, 14.528], [15.211, 0.0, 0.0], [-7.606, 13.173, 0.0]], "lowest_form": ["S 0.00 0.00 0.00", "N -0.89 1.62 0.00", "Si 2.16 1.08 0.00", "Si -2.49 0.68 0.00", "N 2.58 -0.63 0.00", "N 1.51 1.74 -1.51", "N 1.51 1.74 1.51", "Si -0.12 2.29 -1.53", "Si -0.12 2.29 1.53", "N -1.41 -2.48 0.00", "N -2.49 -0.23 -1.47", "N -2.49 -0.23 1.47", "Si 0.23 -3.11 0.00", "N 1.06 -2.59 -1.44", "N 1.06 -2.59 1.44", "Si 2.48 -1.57 -1.45", "Si 2.48 -1.57 1.45", "Si -2.21 -1.96 -1.45", "Si -2.21 -1.96 1.45", "N -0.99 1.74 -2.91", "N -0.99 1.74 2.91", "N 2.42 -0.60 -2.90", "N 2.42 -0.60 2.90", "Si -2.41 0.73 -2.91", "Si -2.41 0.73 2.91", "Si 2.28 1.13 -2.92", "Si 2.28 1.13 2.92", "N -1.35 -2.38 -2.90", "N -1.35 -2.38 2.90", "N -3.78 1.79 0.00", "N 3.80 1.77 0.00", "Si 0.24 -3.08 -2.90", "Si 0.24 -3.08 2.90", "N 0.02 3.99 -1.44", "N 0.02 3.99 1.45"], "highest_saddle": ["S 0.00 0.00 0.00", "N -2.20 0.18 0.66", "N 2.20 -0.18 -0.66", "N -1.12 2.40 -0.76", "N 1.12 -2.40 0.76", "N 1.49 2.21 0.75", "N -1.49 -2.21 -0.75", "Si -2.38 1.19 -0.79", "Si 2.38 -1.19 0.79", "Si 2.20 1.61 -0.70", "Si -2.20 -1.61 0.70", "Si 0.19 -2.72 -0.70", "Si -0.19 2.72 0.70", "N 2.37 -0.19 2.20", "N -2.37 0.19 -2.20", "N 0.99 -2.21 -2.17", "N -0.99 2.21 2.17", "N -1.36 -2.03 2.17", "N 1.36 2.03 -2.17", "Si 2.35 -1.16 -2.17", "Si -2.35 1.16 2.17", "Si 2.23 1.56 2.18", "Si -2.23 -1.56 -2.18", "Si -0.23 2.75 -2.19", "Si 0.23 -2.75 2.19", "N 2.34 -0.19 -3.61", "N -2.34 0.19 3.61", "N -1.02 2.20 -3.64", "N 1.02 -2.20 3.64", "N -1.39 -1.99 -3.64", "N 1.39 1.99 3.64", "N -3.79 2.18 -0.73", "N 3.79 -2.18 0.73", "N 3.81 2.20 -0.74", "N -3.81 -2.20 0.74"]}, "warnings_in_any_run_including_those_set_aside": {"cutoff_below_recommended": "The cutoff of 420 eV is below the recommended 500 eV.", "neb_end_point": "The last end point is at least 0.163 eV higher than another geometry on the same side of the energy maximum, so the barrier from this end point is underestimated.", "lost_moment": "An atom or the cell lost its initial magnetic moment."}, "run_times": ["a first look at one charge, with several r²SCAN relaxations side by side, in our DFT code (127 atoms): 317 s on 16 vCPUs (AMD EPYC).", "a stretch of the search, which is many r²SCAN relaxations and elastic bands, in our DFT code, 2 runs (127 to 281 atoms): 1,198 to 5,205 s each on 16 vCPUs (AMD EPYC).", "r²SCAN single point, in our DFT code, 2 runs (127 atoms): 20 to 29 s each on 16 vCPUs (AMD EPYC).", "r²SCAN single point, at the higher cutoff and on the finer mesh, in our DFT code, 2 runs (281 atoms): 44 to 59 s each on 16 vCPUs (AMD EPYC).", "relaxations in r²SCAN and then in HSE06, in our DFT code (127 atoms): 91 s on 16 vCPUs (AMD EPYC).", "elastic bands in r²SCAN and then in HSE06, with their ends' relaxations, in our DFT code (127 atoms): 451 s on 16 vCPUs (AMD EPYC).", "HSE06 single point, in our DFT code (127 atoms): 57 s on 16 vCPUs (AMD EPYC).", "r²SCAN single points that test a closed shell against spin-polarised states, in our DFT code (281 atoms): 204 s on 16 vCPUs (AMD EPYC).", "r²SCAN and HSE06 single points that test a closed shell against spin-polarised states, in our DFT code, 2 runs (127 atoms): 251 to 260 s each on 16 vCPUs (AMD EPYC)."]}